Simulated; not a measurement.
{"formula": "MgFeAlCr3O8", "space_group": "P1", "property": "band gap", "method": {"name": "HSE06, without phonons or spin–orbit coupling", "program": "dft", "known_error": "In our tests on 44 magnetic insulators of 3d metals, HSE06 missed the measured gap, mostly an edge of absorption, by 0.7 eV on average, and was usually too wide."}, "notes": ["Whether the gap is direct is judged in the zone of the magnetic cell, which is twice as large as the crystal's primitive cell and folds its bands.", "Excitations within a partly filled d shell can absorb light far below this gap.", "The remaining notes are on the crystal's structure and ground state.", "r²SCAN+U can choose the wrong magnetic order, or give one to a crystal that really has none.", "With a U, an order of the d orbitals can distort a crystal far more than it really does."], "caution": "The crystal's structure or ground state is in some doubt; see the notes after the results.", "structure": {"cell": {"a": 5.839, "b": 5.862, "c": 5.866, "alpha": 60.04, "beta": 60.52, "gamma": 89.72}, "sites": [["Mg", "1a", 0, 0, 0], ["Fe", "1a", 0.2434, 0.7534, 0.499], ["Al", "1a", 0.6239, 0.3755, 0.2494], ["Cr", "1a", 0.1236, 0.3758, 0.2487], ["Cr", "1a", 0.6241, 0.8767, 0.7475], ["Cr", "1a", 0.6258, 0.374, 0.746], ["O", "1a", 0.3842, 0.611, 0.777], ["O", "1a", 0.3951, 0.611, 0.2221], ["O", "1a", 0.3972, 0.1678, 0.2205], ["O", "1a", 0.4101, 0.1461, 0.7083], ["O", "1a", 0.8322, 0.603, 0.7901], ["O", "1a", 0.8539, 0.5895, 0.2683], ["O", "1a", 0.8551, 0.1419, 0.2699], ["O", "1a", 0.868, 0.1361, 0.7221]], "relaxed_in": "r²SCAN+U (U = 2.5 eV on Fe and 1 eV on Cr)", "starting_structure": "a calculated one from the Materials Project"}, "values": {"band_gap_eV": 3.25, "gap_type": "indirect, but nearly direct", "least_direct_gap_eV": 3.26, "sizes_of_the_largest_moments_within_atomic_spheres_μB": {"Fe": 3.32, "Cr": 2.47}}, "ground_state": {"method": "r²SCAN+U", "program": "dft", "energy_above_hull_meV_per_atom": 4, "band_gap_eV": 2.45, "magnetic_order": "antiferromagnetic"}, "notes_on_the_results": {"notes": ["The remaining notes are on the crystal's structure and ground state.", "The crystal's structure is within 0.1 Å of space group R3m.", "The crystal's relaxation began in space group R3m with 14 atoms in the primitive cell, and didn't keep that symmetry.", "In rougher runs, whose k-points may differ, another magnetic order lies only 1.9 meV per Fe or Cr atom above the one that is given, and has a gap in r²SCAN+U that is about 0.3 eV narrower."]}, "run_times": {"this_property": ["HSE06 single point with band energies (28 atoms, 24 k-points, bands at 4 k-points, spin-polarised): 74 s on 16 vCPUs (AMD EPYC)."]}}